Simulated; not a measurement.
{"formula": "Tl3CdMn2F9", "space_group": "P-3m1", "property": "magnetic ground state among collinear orders", "method": {"name": "r²SCAN+U (U = 1.7 eV on Mn)", "program": "dft", "known_error": "On oxides and halides with a U in our tests, it told rightly whether a magnet has a net moment or is an antiferromagnet in 158 of 184, missed measured ordered moments by 0.3 μB on average, and gave an order to 10 of 11 that really have none. Its competing phases and elements may have used any of our builds. Put on one zero, their energies agreed within 0.13 meV per atom in nine of ten, but about one magnetic run in fifty ended in another state."}, "notes": ["The moments are spins alone, and a site's is that within a sphere whose radius is about 0.4 of its atom's shortest bond.", "The values with spin–orbit coupling rest on a further run, with no atom moved and the spins started along c. All the others leave it out.", "In our tests on five chlorides and bromides, the gap in r²SCAN with a U was up to 1.5 eV too narrow. We have tested no fluoride, whose gap may be several eV too narrow.", "With spin–orbit coupling a gap in r²SCAN+U is usually too narrow, so it needn't be nearer the real one than the gap without."], "caution": "Some of these results are doubtful; see the notes after them.", "values": {"magnetic_order": "antiferromagnetic", "kind_of_order_is_decided_in_this_method": true, "net_moment_μB_per_formula_unit": 0.0, "site_moments_μB": {"Mn": [4.24, -4.24]}, "with_spin_orbit": {"sizes_of_spin_moments_μB": {"Mn": 4.24}}, "without_it_on_the_same_k_points": {"sizes_of_spin_moments_μB": {"Mn": 4.24}}, "list_of_orders": [{"order": "the ground state's order (spins opposed in all of the Mn–Mn pairs at 4.24 Å and all at 6.16 Å)", "energy_meV_per_magnetic_atom": -14.0}, {"order": "spins opposed in all of the Mn–Mn pairs at 4.24 Å and none at 6.16 Å", "energy_meV_per_magnetic_atom": -12.5}, {"order": "spins opposed in 2/3 of the Mn–Mn pairs at 4.24 Å and 2/3 at 6.16 Å", "energy_meV_per_magnetic_atom": -10.7}, {"order": "spins opposed in 2/3 of the Mn–Mn pairs at 4.24 Å and 1/3 at 6.16 Å", "energy_meV_per_magnetic_atom": -10.1}, {"order": "parallel spins", "energy_meV_per_magnetic_atom": 0}]}, "structure": {"cell": {"a": 6.072, "c": 7.444}, "sites": [["Tl", "1a", 0, 0, 0], ["Tl", "2d", "1/3", "2/3", 0.3347], ["Cd", "1b", 0, 0, 0.5], ["Mn", "2d", "1/3", "2/3", 0.8407], ["F", "3e", 0.5, 0, 0], ["F", "6i", 0.1713, 0.8287, 0.674]], "relaxed_in": "r²SCAN+U (U = 1.7 eV on Mn)", "starting_structure": "a calculated one from the Alexandria database"}, "ground_state": {"method": "r²SCAN+U", "program": "dft", "energy_above_hull_meV_per_atom": 0}, "notes_on_the_results": {"notes": ["By their coarse meshes of k-points, the list's energies can be several meV off.", "Spins are opposed in all of the Mn–Mn pairs at 4.23 Å and in none at 6.07 Å. The spins form alternating (001) layers, 2.4 to 5.1 Å apart. The pairs that F bridges at over 140° are Mn–F–Mn at 4.23 Å (180°), all opposed.", "This is the lowest state found from eight collinear starts. The list's distances and energies, per Mn, are from rougher runs with fewer k-points, on the structure relaxed from parallel spins. With the two compared states relaxed and with the full k-points, this state lies 14.2 meV per Mn below parallel spins. In rougher runs, whose k-points may differ, another magnetic order lies only 1.5 meV per Mn above the one that is given, and has a gap in r²SCAN+U that is about 0.4 eV narrower. The list leaves out further states, from −6.7 up."]}}